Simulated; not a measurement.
{"material": "amorphous SiO₂/largely crystalline HfO₂ with an oxide layer of 50% Li and 50% Sr", "family": "dipole layers between amorphous silica and largely crystalline hafnia", "design": {"dopant": "Sr", "codopant": "Li", "share": 50}, "added_cations_1e14_per_cm2": {"Li": 3.63, "Sr": 3.63}, "method": "Learned potentials made this structure. NEP89 quenched the two films, and PET-MAD relaxed them, and then, with every mass set to 25 u, melted the middle of the stack at 5000 K, held it at 3200 K for 4.5 ps, cooled it to 1400 K in 9 ps and then to 100 K, and relaxed it. r²SCAN at 500 eV (PAW, Γ point, dipole correction) then relaxed it for up to 12 steps, towards 0.12 eV/Å. Atoms tagged 0 stayed where the potentials put them, and those tagged 2 moved as one body. The undoped stacks' and crystalline oxides' values were calculated beforehand in the DFT code, with the same PAW files. A threshold shift is the vacuum step of a blank, which is the same stack with a layer of HfO₂, less this stack's.", "check_against_measurements": "This method missed its check: for six elements, differences between mean shifts were 0.32 V off, where 0.25 was allowed and predicting no change gives 0.44. That supports a large change's direction, and not its size. The other quantities are unchecked. No measured shift was compared for Li. Measured with Sr alone, in other stacks: the most negative of five caps of unknown dose (Kirsch et al., Applied Physics Letters, 2008), whose shifts were 0.25 to 0.6 V in size (Sivasubramani et al., VLSI Symposium 2007).", "limits": "There is no silicon channel, gate metal or fixed charge, and the layer was put at the interface by hand. The potentials have no explicit long-range electrostatics. PET-MAD's energies favour large dipoles more than r²SCAN's do, so it probably exaggerates differences between layers. The slab's free faces can set its gap. The melt's height is fixed by an assumed volume for each oxide, which the added thickness mostly repeats.", "note": "This is one small glass. Its step scatters from glass to glass by 0.6 to 1.2 V, depending on the layer, so only the mean of many is a prediction. A state's shares are as the DFT code divides it among the atoms, and another division would give other shares.", "zero_of_the_shifts": "The blank only adds HfO₂ to HfO₂, which should shift nothing, yet its vacuum step lies 0.26 ± 0.05 V from that of the stack with no layer, for an unknown cause. So the zero of these shifts is unsure by about that much, and those from the blank were mostly more negative than the measured ones.", "threshold_shift_of_all_cells_V": {"mean": -0.884, "standard_error": 0.082, "cells": 128, "mean_from_the_stack_with_no_layer": -0.619}, "r2SCAN": {"vacuum_step_hafnia_less_silica_eV": -0.117, "slab_gap_eV": 3.571, "highest_filled_state_shares": {"O": 0.95, "Si": 0.0, "Hf": 0.05, "Li": 0.0, "Sr": 0.0}, "lowest_empty_state_shares": {"O": 0.38, "Si": 0.03, "Hf": 0.51, "Li": 0.01, "Sr": 0.07}, "threshold_shift_V": -1.442, "largest_force_left_eV_per_angstrom": 0.249, "dopants": {"Li": {"effective_coordination_number": 2.89, "oxygen_bond_angstrom": 1.905, "share_of_its_oxygens_on_Si": 0.92, "share_of_its_oxygens_on_Hf": 0.25}, "Sr": {"effective_coordination_number": 5.75, "oxygen_bond_angstrom": 2.522, "share_of_its_oxygens_on_Si": 0.4, "share_of_its_oxygens_on_Hf": 0.75}}, "Si_O_Si_bridges": 42, "oxygens_on_one_Si": 12, "O_O_bonds": 0}, "structure_from_the_learned_potentials": {"cell_angstrom": [10.5, 10.5, 28.0], "elements": "O O Si O O O O Si Si O O Si O O O Si O O Si Si Si O O Si O O O Si O O Si Si O O O O O Si Si O O O Si Si O O Si O O Si O O O O O O O O O Si O Si Si O O O O Si Si O O Si O Hf O Hf O Hf Hf O O Hf Hf O O O O Hf O O O O O O O Hf O Hf O Hf O Hf O O Hf O O Hf O O O Hf O Hf O O O O O Hf O O O Hf O O O O Hf Hf O Hf Hf Hf O O O Hf O O O O O Hf O Li O Li O O Sr Sr Li Sr O O Sr Li", "tags": "01110100010100111001001000001100110001001010111011101010000110101111011111221112112122221122211211111212211122222222111112111212122112122221122211111111111111", "positions_angstrom": [[2.293, 9.936, 7.065], [7.781, 0.612, 9.862], [5.196, 8.019, 11.782], [2.665, 5.207, 10.799], [10.026, 10.475, 7.27], [8.685, 7.11, 12.808], [7.614, 9.796, 5.961], [3.198, 8.731, 6.47], [0.568, 2.601, 8.538], [5.147, 0.586, 10.4], [9.346, 1.275, 5.173], [3.952, 10.316, 13.124], [1.461, 1.271, 8.546], [9.196, 4.045, 5.304], [5.78, 2.713, 11.941], [6.366, 6.209, 9.717], [5.225, 10.384, 14.078], [6.15, 9.936, 8.117], [1.002, 10.329, 7.964], [6.893, 3.896, 11.84], [3.392, 6.002, 7.346], [3.493, 7.612, 7.623], [7.082, 4.573, 13.288], [0.441, 7.893, 5.67], [5.853, 1.203, 6.155], [0.282, 7.858, 7.312], [1.754, 5.787, 7.413], [6.083, 5.442, 6.612], [7.774, 6.869, 10.157], [6.753, 8.581, 11.894], [0.398, 6.431, 8.122], [9.341, 2.633, 6.094], [6.396, 4.766, 10.521], [3.79, 2.884, 10.168], [2.081, 8.043, 5.398], [0.166, 2.857, 6.996], [4.703, 9.292, 5.988], [3.004, 4.165, 9.601], [6.062, 10.117, 6.5], [10.09, 9.16, 5.089], [3.653, 1.271, 12.298], [6.029, 2.026, 8.616], [1.687, 4.859, 12.088], [9.2, 10.286, 5.865], [0.686, 9.495, 9.317], [1.545, 3.756, 9.047], [0.406, 8.335, 10.451], [9.614, 5.577, 7.526], [0.184, 1.847, 12.157], [4.604, 1.914, 11.151], [9.892, 2.56, 9.655], [6.267, 6.156, 8.055], [2.397, 3.586, 12.791], [4.55, 5.86, 6.145], [1.288, 8.407, 11.705], [10.116, 6.56, 5.158], [7.469, 5.895, 5.839], [5.995, 3.833, 6.616], [8.076, 2.392, 7.073], [6.325, 0.539, 9.304], [4.134, 9.214, 11.93], [9.087, 5.544, 5.95], [9.938, 2.955, 11.292], [3.85, 4.76, 8.316], [9.312, 8.736, 10.809], [1.329, 5.947, 13.163], [5.183, 7.137, 10.392], [8.153, 7.776, 11.474], [6.465, 2.39, 7.098], [8.321, 3.195, 11.434], [0.39, 6.849, 9.664], [4.726, 6.911, 14.653], [9.75, 8.194, 15.471], [9.404, 2.398, 16.181], [4.632, 0.404, 20.902], [8.124, 1.666, 22.481], [0.61, 2.324, 15.041], [1.116, 5.294, 18.7], [2.244, 2.663, 16.71], [6.37, 2.817, 22.91], [4.11, 3.528, 17.057], [7.868, 0.486, 18.647], [9.871, 4.251, 21.378], [9.886, 4.46, 19.219], [4.632, 5.653, 20.896], [9.878, 0.375, 22.855], [1.121, 0.409, 20.897], [4.626, 6.913, 22.478], [2.85, 9.462, 19.236], [6.432, 4.268, 19.279], [9.88, 8.066, 22.908], [8.128, 8.382, 21.094], [4.629, 8.38, 21.089], [6.369, 9.69, 19.338], [8.506, 4.27, 16.064], [4.625, 1.666, 22.481], [8.461, 2.413, 18.033], [4.664, 4.802, 18.4], [6.088, 1.294, 17.973], [8.119, 4.629, 18.195], [2.453, 10.334, 13.801], [1.122, 1.666, 22.479], [3.45, 7.582, 15.388], [1.121, 3.133, 21.088], [1.124, 6.916, 22.474], [6.385, 5.307, 17.07], [0.464, 1.65, 17.492], [1.774, 1.798, 13.527], [6.381, 0.375, 22.852], [4.624, 3.127, 21.086], [2.874, 5.624, 22.84], [9.877, 9.503, 21.381], [8.12, 5.659, 20.897], [2.873, 4.246, 21.375], [8.122, 3.132, 21.09], [1.116, 5.657, 20.894], [3.197, 2.307, 14.968], [1.253, 4.33, 16.99], [8.137, 9.56, 17.258], [6.968, 5.407, 15.149], [1.132, 7.123, 17.968], [2.875, 8.063, 22.906], [2.834, 4.415, 19.276], [4.596, 0.258, 18.746], [8.694, 6.629, 17.864], [6.375, 5.624, 22.854], [9.876, 9.835, 19.14], [6.375, 8.065, 22.911], [2.956, 8.202, 17.384], [6.38, 9.499, 21.383], [8.132, 0.408, 20.899], [1.196, 0.225, 18.668], [9.845, 8.27, 17.365], [6.373, 4.25, 21.38], [8.118, 1.299, 15.304], [9.872, 2.817, 22.908], [2.875, 0.374, 22.848], [8.126, 6.913, 22.482], [2.874, 2.815, 22.906], [4.094, 6.695, 18.051], [1.261, 9.447, 17.102], [1.127, 8.383, 21.084], [9.871, 5.625, 22.85], [2.878, 9.499, 21.381], [4.925, 5.285, 14.83], [9.949, 5.814, 12.81], [0.162, 4.392, 11.528], [8.021, 2.406, 9.511], [6.269, 7.362, 15.2], [4.789, 7.078, 13.038], [7.747, 9.392, 14.6], [6.408, 7.785, 17.847], [3.574, 4.079, 14.232], [1.262, 8.143, 14.007], [4.527, 9.454, 17.24], [2.944, 1.375, 18.211], [5.577, 1.729, 15.632], [9.235, 10.19, 9.637]]}, "structure_after_r2SCAN": {"cell_angstrom": [10.5, 10.5, 28.0], "elements": "O O Si O O O O Si Si O O Si O O O Si O O Si Si Si O O Si O O O Si O O Si Si O O O O O Si Si O O O Si Si O O Si O O Si O O O O O O O O O Si O Si Si O O O O Si Si O O Si O Hf O Hf O Hf Hf O O Hf Hf O O O O Hf O O O O O O O Hf O Hf O Hf O Hf O O Hf O O Hf O O O Hf O Hf O O O O O Hf O O O Hf O O O O Hf Hf O Hf Hf Hf O O O Hf O O O O O Hf O Li O Li O O Sr Sr Li Sr O O Sr Li", "tags": "01110100010100111001001000001100110001001010111011101010000110101111011111221112112122221122211211111212211122222222111112111212122112122221122211111111111111", "positions_angstrom": [[2.293, 9.936, 7.065], [7.838, 0.624, 9.841], [5.134, 7.878, 11.664], [2.632, 5.103, 10.847], [10.026, 10.475, 7.27], [8.685, 7.178, 12.675], [7.614, 9.796, 5.961], [3.198, 8.731, 6.47], [0.568, 2.601, 8.538], [5.199, 0.539, 10.393], [9.346, 1.275, 5.173], [3.823, 10.088, 12.943], [1.461, 1.271, 8.546], [9.196, 4.045, 5.304], [5.665, 2.662, 11.965], [6.346, 6.106, 9.685], [5.076, 10.106, 13.918], [6.15, 9.936, 8.117], [1.002, 10.329, 7.964], [6.815, 3.8, 11.766], [3.392, 6.002, 7.346], [3.493, 7.612, 7.623], [7.136, 4.521, 13.162], [0.441, 7.893, 5.67], [5.853, 1.203, 6.155], [0.282, 7.858, 7.312], [1.754, 5.787, 7.413], [6.083, 5.442, 6.612], [7.758, 6.735, 10.123], [6.67, 8.494, 11.746], [0.398, 6.431, 8.122], [9.341, 2.633, 6.094], [6.33, 4.644, 10.435], [3.762, 2.803, 10.114], [2.081, 8.043, 5.398], [0.166, 2.857, 6.996], [4.703, 9.292, 5.988], [3.004, 4.129, 9.601], [6.062, 10.117, 6.5], [10.09, 9.16, 5.089], [3.559, 1.087, 12.168], [6.029, 2.026, 8.616], [1.583, 4.707, 12.072], [9.2, 10.286, 5.865], [0.779, 9.484, 9.324], [1.537, 3.755, 9.044], [0.33, 8.33, 10.392], [9.614, 5.577, 7.526], [-0.019, 1.607, 11.886], [4.553, 1.827, 11.116], [9.818, 2.593, 9.546], [6.267, 6.156, 8.055], [2.191, 3.356, 12.716], [4.55, 5.86, 6.145], [1.081, 8.4, 11.73], [10.116, 6.56, 5.158], [7.469, 5.895, 5.839], [5.995, 3.833, 6.616], [8.076, 2.392, 7.073], [6.378, 0.527, 9.3], [4.023, 9.029, 11.716], [9.087, 5.544, 5.95], [9.814, 2.878, 11.187], [3.85, 4.76, 8.316], [9.218, 8.74, 10.613], [1.222, 5.78, 13.156], [5.126, 6.996, 10.292], [8.115, 7.764, 11.332], [6.465, 2.39, 7.098], [8.205, 3.066, 11.324], [0.378, 6.824, 9.662], [4.589, 6.506, 14.469], [9.439, 7.455, 15.274], [9.208, 1.844, 15.996], [4.317, -0.366, 20.631], [7.809, 0.896, 22.21], [0.399, 1.71, 14.821], [0.802, 4.626, 18.456], [1.988, 2.05, 16.511], [6.055, 2.047, 22.639], [3.832, 2.935, 16.858], [7.573, -0.19, 18.394], [9.555, 3.481, 21.108], [9.59, 3.759, 18.963], [4.317, 4.884, 20.626], [9.562, -0.395, 22.584], [0.806, -0.361, 20.627], [4.311, 6.143, 22.208], [2.531, 8.764, 18.972], [6.098, 3.491, 19.038], [9.565, 7.296, 22.637], [7.813, 7.612, 20.824], [4.314, 7.61, 20.819], [6.08, 9.034, 19.085], [8.22, 3.667, 15.902], [4.31, 0.896, 22.21], [8.158, 1.765, 17.803], [4.35, 4.17, 18.244], [5.796, 0.617, 17.697], [7.795, 3.916, 18.032], [2.325, 10.06, 13.584], [0.807, 0.896, 22.209], [3.243, 7.038, 15.186], [0.806, 2.363, 20.818], [0.808, 6.147, 22.204], [6.059, 4.676, 16.907], [0.186, 1.009, 17.279], [1.62, 1.488, 13.303], [6.066, -0.394, 22.582], [4.309, 2.358, 20.816], [2.559, 4.854, 22.57], [9.562, 8.733, 21.111], [7.805, 4.889, 20.627], [2.558, 3.477, 21.105], [7.807, 2.362, 20.82], [0.801, 4.887, 20.624], [2.98, 1.924, 14.762], [0.906, 3.671, 16.733], [7.842, 8.901, 17.014], [6.849, 5.038, 15.104], [0.816, 6.464, 17.759], [2.559, 7.294, 22.636], [2.492, 3.68, 19.011], [4.306, -0.407, 18.481], [8.353, 5.95, 17.596], [6.06, 4.854, 22.583], [9.59, 9.114, 18.871], [6.059, 7.296, 22.641], [2.659, 7.537, 17.174], [6.065, 8.729, 21.113], [7.817, -0.362, 20.629], [0.897, -0.469, 18.394], [9.526, 7.567, 17.155], [6.058, 3.481, 21.11], [7.961, 0.755, 15.088], [9.557, 2.048, 22.637], [2.559, -0.396, 22.578], [7.811, 6.144, 22.212], [2.558, 2.045, 22.635], [3.762, 6.039, 17.875], [0.971, 8.783, 16.794], [0.812, 7.613, 20.814], [9.556, 4.855, 22.58], [2.562, 8.729, 21.11], [4.826, 4.881, 14.54], [9.81, 5.758, 12.835], [0.049, 4.28, 11.496], [7.982, 2.406, 9.352], [6.068, 6.944, 15.16], [4.779, 6.919, 12.916], [7.525, 8.915, 14.423], [6.092, 7.146, 17.683], [3.319, 3.759, 14.258], [1.035, 7.966, 14.0], [4.249, 8.749, 17.048], [2.656, 0.685, 17.945], [5.447, 1.453, 15.445], [9.422, 10.596, 10.474]]}, "run_times": ["melt and quench of 2 cells with the learned potential PET-MAD, 64 runs (158 atoms): 2,682 to 5,552 s each on 4 vCPUs (AMD EPYC, Intel Xeon).", "r²SCAN relaxation, 128 runs (158 atoms): 75 to 1,528 s each on 16 vCPUs (AMD EPYC, Intel Xeon).", "HSE06 single point, 4 runs (158 atoms): 374 to 922 s each on 16 vCPUs (AMD EPYC, Intel Xeon)."]}